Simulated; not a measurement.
{"formula": "Na2Li2PtO4", "space_group": "C2/m", "property": "spin–orbit splittings at the band edges", "method": {"name": "r²SCAN with spin–orbit coupling", "program": "dft", "known_error": "In our tests on 11 semiconductors with no atom heavier than tellurium, r²SCAN's split-off energies were typically 5% under the measured ones (in Carrier and Wei, arXiv:cond-mat/0403409), while its gaps are usually too narrow, and its spin splittings have had only one test against measurement (Sakano et al., arXiv:1205.3005)."}, "notes": ["The bands, and so the gap, were made self-consistent with spin–orbit coupling, with no atom moved.", "The crystal has an inversion, which with time reversal keeps every level twofold, so no band's spins are split.", "Coordinates of k are in the reciprocal axes of the conventional cell.", "The remaining notes are on the crystal's structure and ground state.", "In our tests on compounds of Rh, Ir, Pd, Pt or Au with oxygen or a halogen, the gap in r²SCAN was typically 30 to 50% narrower than HSE06's, which may itself be too wide."], "values": {"r²SCAN_gap_without_the_coupling_eV": 1.75, "r²SCAN_gap_with_the_coupling_eV": 1.74, "valence_top_at": "zone-boundary point k = (1, 0, 0)", "conduction_bottom_at": "near k = (0.52, 0.31, −0.5)", "valence_spin_splitting_meV": 0, "valence_spin_splitting_coefficient_α_eV_Å": 0, "conduction_spin_splitting_meV": 0, "conduction_spin_splitting_coefficient_α_eV_Å": 0}, "structure": {"cell": {"a": 11.558, "b": 3.159, "c": 5.927, "beta": 117.53}, "sites": [["Na", "4i", 0.152, 0, 0.534], ["Li", "4i", 0.3237, 0, 0.022], ["Pt", "2a", 0, 0, 0], ["O", "4i", 0.2024, 0, 0.1681], ["O", "4i", 0.4949, 0, 0.7728]], "relaxed_in": "r²SCAN", "starting_structure": "a calculated one from the Alexandria database"}, "ground_state": {"method": "r²SCAN", "program": "dft", "energy_above_hull_meV_per_atom": 64, "magnetic_order": "none"}, "notes_on_the_results": {"notes": ["Without the coupling, neither edge is a threefold level that lies clear of the other bands, so no split-off energy is given."]}, "run_times": {"this_property": ["r²SCAN+SOC single point with band energies (9 atoms, 96 k-points, with a search for the band edges over many further k-points): 9 s on 16 vCPUs (Intel Xeon)."]}}